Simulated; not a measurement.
{"formula": "Mg6ZrS8", "space_group": "Fm-3m", "property": "Seebeck coefficient against doping and temperature", "of": {"carriers": "electrons"}, "method": {"name": "Boltzmann equation at a constant relaxation time, on r²SCAN's bands with spin–orbit coupling", "program": "The DFT code and BoltzTraP2 26.3.1", "known_error": "In our only tests with gaps over 1 eV in r²SCAN, on three oxides and TiCoSb, whose gaps reach 2.2 eV, it fell short of all 14 measured coefficients, typically by a third."}, "notes": ["BoltzTraP2 interpolated the bands from 107 k-points that symmetry leaves distinct, and misses further points near the edges by about 1 meV.", "Each mass is that of one parabolic band with as many electrons and the same conductivity or Seebeck coefficient.", "While one sign of carrier conducts, the coefficient depends on how the relaxation time changes with energy, and not on its length. The second set of values has scattering in proportion to the density of states, which in doped crystals missed measurements by more, nearly always falling short, and sometimes had the wrong sign.", "The highest power factor is sought among the dopings of 10¹⁷ to 10²¹ per cm³ that give the coefficient the carriers' own sign, and leave the Fermi level within 0.5 eV of the gap.", "Doping only moves the Fermi level in the static crystal's bands, which is crude at 10²¹ per cm³. Phonon drag and polarons are left out, and whether the crystal can be so doped or so heated isn't calculated.", "The remaining notes are on the crystal's structure and ground state.", "The gap in r²SCAN is typically 20 to 30% too narrow, by our tests."], "structure": {"cell": {"a": 10.441}, "sites": [["Mg", "24d", 0, 0.25, 0.25], ["Zr", "4a", 0, 0, 0], ["S", "8c", 0.25, 0.25, 0.25], ["S", "24e", 0.2457, 0, 0]], "relaxed_in": "r²SCAN", "starting_structure": "a calculated one, made by putting other elements into a structure from the Materials Project or the Crystallography Open Database and relaxing it with the learned potential PET-OMat"}, "values": {"net_doping_per_cm3": [1e+18, 1e+19, 1e+20, 1e+21], "seebeck_coefficient_microvolt_per_K": {"300 K": [-666, -468, -271, -91], "600 K": [-734, -536, -338, -145], "900 K": [-770, -572, -374, -178]}, "seebeck_coefficient_with_scattering_by_density_of_states_microvolt_per_K": {"300 K": [-635, -437, -242, -73], "600 K": [-706, -508, -310, -119], "900 K": [-743, -544, -346, -150]}, "conductivity_over_relaxation_time_1e18_per_ohm_m_s": {"300 K": [0.028, 0.28, 2.8, 25], "600 K": [0.024, 0.24, 2.4, 22], "900 K": [0.021, 0.21, 2.1, 19]}, "fermi_level_above_the_conduction_band_bottom_eV": {"300 K": [-0.14, -0.08, -0.02, 0.08], "600 K": [-0.33, -0.21, -0.09, 0.06], "900 K": [-0.54, -0.37, -0.19, 0.02]}, "conductivity_mass_in_electron_masses": {"300 K": [1.0, 1.0, 1.0, 1.1], "600 K": [1.2, 1.2, 1.2, 1.3], "900 K": [1.4, 1.4, 1.4, 1.5]}, "seebeck_mass_in_electron_masses": {"300 K": [3.8, 3.8, 3.7, 3.2], "600 K": [3.2, 3.2, 3.2, 2.9], "900 K": [2.9, 2.8, 2.8, 2.6]}, "highest_power_factor_over_relaxation_time_1e10_W_per_m_K2_s": {"300 K": 27, "600 K": 48, "900 K": 60}, "doping_at_that_power_factor_per_cm3": {"300 K": 4e+20, "600 K": 7e+20, "900 K": 9e+20}, "seebeck_coefficient_at_that_power_factor_microvolt_per_K": {"300 K": -167, "600 K": -176, "900 K": -184}, "gap_of_these_bands_eV": 2.36}, "ground_state": {"method": "r²SCAN", "program": "dft", "energy_above_hull_meV_per_atom": 17, "magnetic_order": "none"}, "notes_on_the_results": {"notes": ["The bands have a gap of 2.36 eV, against a gap of 2.40 eV without spin–orbit coupling.", "Within 0.3 eV of their bottom, the conduction bands have minima at X (3 valleys), at Γ (one valley, 0.04 eV higher) and at Γ (one valley, 0.09 eV higher). Valleys with a barrier of under 15 meV between them count as one."]}, "run_times": {"this_property": ["r²SCAN+SOC single point with band energies, 3 runs (15 atoms, 3×3×3 k-mesh): from 5 s (bands at 10 k-points) to 21 s (bands at 67 k-points) on 16 vCPUs (AMD EPYC), summing to 41 s.", "BoltzTraP2, band interpolation and Boltzmann transport (15 atoms, 14 bands, 107 irreducible k-points): 5 s on 4 vCPUs (Intel Xeon).", "BoltzTraP2, band interpolation and search for valleys (15 atoms, 14 bands, 107 irreducible k-points): 3 s on 4 vCPUs (Intel Xeon).", "Together these used 11 vCPU-minutes."]}}